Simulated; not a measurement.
{"formula": "Ca2Co7", "space_group": "R-3m", "property": "relaxed structure and formation energy", "method": {"name": "r²SCAN", "program": "dft", "known_error": "On magnetic metals in our tests, it missed measured formation enthalpies by 0.08 eV per atom and volumes by 2% on average. Its competing phases and elements may have used any of our builds. Put on one zero, their energies agreed within 0.13 meV per atom in nine of ten, but about one magnetic run in fifty ended in another state."}, "notes": ["A learned potential took the relaxation's first steps, and DFT finished it. No distortion of lower symmetry was looked for, except any that an order of spins or orbitals brings, so the crystal may be unstable against one.", "The hull is built from a list of measured and predicted phases of these elements, in the same method. Most of those were relaxed by a learned potential and then loosely by DFT, which in a few left the potential's cell as it was.", "In our tests the cohesive energies of 22 transition metals missed by 0.4 eV per atom on average, and a compound carries its elements' errors in proportion.", "The states at the Fermi level are averaged over about 0.1 eV.", "A label such as Ca1 counts that element's sites, in the structure's order.", "The formation energy is relative to fcc Ca and ferromagnetic fcc Co (lower in r²SCAN than its usual form).", "Our list of phases has no other structure of this formula, so none was compared.", "r²SCAN puts the magnetic metals Cr, Fe and Co too low in energy beside many of their compounds, so one that has been made can seem unstable, most of all where that element is among its competing phases. In our tests, the formation energies of CoSb, Co₂P, Zr₂Co, HfCo₂, FeGe, FeSi and Cr₃Si lay about 0.1 to 0.2 eV per atom above measured ones, but those of Pt's alloys with Cr or Fe (CrPt₃, FePt, FePt₃ and Fe₃Pt) lay about as far below.", "r²SCAN can give a metal moments that are too large, or that the real one lacks, and can choose the wrong order."], "structure": {"cell": {"a": 5.093, "c": 35.105}, "sites": [["Ca", "6c", 0, 0, 0.35], ["Ca", "6c", 0, 0, 0.4479], ["Co", "3a", 0, 0, 0], ["Co", "6c", 0, 0, 0.1125], ["Co", "6c", 0, 0, 0.222], ["Co", "9d", 0.5, 0, 0.5], ["Co", "18h", 0.164, 0.836, 0.9418]], "relaxed_in": "r²SCAN", "before_relaxation": {"source": "a guess, made by putting other elements into another crystal's structure, and relaxing or resizing it with learned potentials", "space_group": "R-3m", "cell": {"a": 5.022, "c": 35.905}, "sites": [["Ca", "6c", 0, 0, 0.3497], ["Ca", "6c", 0, 0, 0.4476], ["Co", "3a", 0, 0, 0], ["Co", "6c", 0, 0, 0.114], ["Co", "6c", 0, 0, 0.2222], ["Co", "9d", 0.5, 0, 0.5], ["Co", "18h", 0.1628, 0.8372, 0.9416]]}}, "values": {"formation_energy_eV_per_atom": 0.104, "energy_above_hull_meV_per_atom": 104, "cohesive_energy_eV_per_atom": 4.04, "band_gap_eV": 0.0, "states_at_fermi_level_per_eV_per_atom": 0.5, "unenhanced_sommerfeld_coefficient_mJ_per_K2_per_mol_of_atoms": 1.19, "density_g_per_cm3": 6.23, "volume_Å3_per_atom": 14.6, "magnetic_order": "ferromagnetic", "kind_of_order_is_decided_in_this_method": true, "net_moment_μB_per_formula_unit": 11.49, "dimensions_of_bonding": 3, "is_polar": false, "nearest_neighbours_Å": {"Co–Co": 2.39, "Ca–Co": 2.93}, "neighbours": {"Ca1": "12 Co (6 at 2.93, 3 at 3.00 and 3 at 3.02 Å) and 4 Ca (3 at 3.16 and 1 at 3.44 Å)", "Ca2": "18 Co (6 at 2.94, 6 at 3.14 and 6 at 3.22 Å) and 2 Ca at 3.44 and 3.66 Å", "Co1": "6 Co at 2.50 Å and 6 Ca at 3.00 Å [icosahedron]", "Co2 and Co3": "9 Co (6 at 2.39 to 2.43 and 3 at 2.94 Å) and 3 Ca at 2.94 Å", "Co4": "8 Co (2 at 2.40, 2 at 2.43 and 4 at 2.55 Å) and 4 Ca at 3.14 Å [icosahedron]", "Co5": "7 Co at 2.39 to 2.59 Å and 5 Ca (2 at 2.93, 1 at 3.02 and 2 at 3.22 Å) [icosahedron]"}, "lowest_mixture_of_other_formulas": [{"formula": "Co", "share_of_atoms": 0.778}, {"formula": "Ca", "share_of_atoms": 0.222}], "energy_above_that_mixture_meV_per_atom": 104}, "notes_on_the_results": {"notes": ["The relaxed crystal is itself among the listed phases, one built by analogy with a form of Ca₂Ni₇."]}, "run_times": {"relaxation_and_ground_state": ["The learned potential PET-OMat, first guess at the structure, which DFT may not use (18 atoms): 12 s on 4 vCPUs (AMD EPYC).", "r²SCAN single point, 16 runs (18 atoms): from 14 s (121 k-points, light settings) to 43 s (121 k-points, spin-polarised, light settings) on 4 vCPUs (Intel Xeon), summing to 8.5 min.", "r²SCAN single point, 6 runs (spin-polarised): from 10 s (18 atoms, 144 k-points, light settings) to 80 s (36 atoms, 72 k-points, light settings) on 16 vCPUs (Intel Xeon), summing to 4.5 min.", "r²SCAN relaxation, 4 runs (18 atoms, 200 k-points, spin-polarised): from 20 s (7 steps) to 58 s (8 steps) on 16 vCPUs, summing to 2.7 min.", "r²SCAN single point (18 atoms, 121 k-points, spin-polarised, light settings): 1.9 min on 4 vCPUs (Intel Xeon).", "r²SCAN single point (18 atoms, 121 k-points, spin-polarised, light settings): 1.7 min on 16 vCPUs (AMD EPYC).", "r²SCAN single point, with its SCF unconverged (18 atoms, 121 k-points, spin-polarised, light settings): 4.0 min on 4 vCPUs (Intel Xeon).", "r²SCAN single point with band energies (18 atoms, 432 k-points, bands at 104 k-points, spin-polarised): 53 s on 16 vCPUs (Intel Xeon).", "Together these used 3.6 vCPU-hours."]}}